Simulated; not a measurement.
{"formula": "Sn2IF3", "space_group": "C222_1", "property": "infrared spectrum", "method": {"name": "r²SCAN, from the harmonic vibrations at Γ and the Born charges", "program": "dft", "known_error": "In our tests of r²SCAN on 200 measured infrared and Raman lines of 41 crystals, half of the frequencies were within 1.6% and nine in ten within 7%, soft ones worst, but no intensity was compared with a measurement."}, "notes": ["By symmetry, the optical modes are 8A, seen in Raman spectra alone; and 9B1 + 7B2 + 9B3, seen in both Raman and infrared spectra.", "Only a few kinds of bond are examined in naming a mode's motion, so it may also stretch others.", "The lines are at their harmonic, transverse frequencies. Stability away from Γ wasn't calculated. Intensities are areas, averaged over directions and for a mole of the formula as it's written. A relative one has the largest as 100, and is null where symmetry forbids the line. Brackets give the direction of the field that is absorbed. Only the main shares of the kinetic energy are given.", "The values leave out spin–orbit coupling.", "The remaining notes are on the crystal's structure and ground state.", "The gap of a halide in r²SCAN is typically 25 to 35% too narrow, by our tests.", "With spin–orbit coupling a gap in r²SCAN is usually too narrow, so it needn't be nearer the real one than the gap without."], "structure": {"cell": {"a": 4.418, "b": 14.121, "c": 9.008}, "sites": [["Sn", "8c", 0.0528, 0.141, 0.0382], ["I", "4b", 0, 0.4989, 0.25], ["F", "4b", 0, 0.2068, 0.25], ["F", "8c", -0.0079, 0.2884, 0.9591]], "relaxed_in": "r²SCAN", "starting_structure": "a calculated one from the Materials Project"}, "values": {"infrared_active_lines": 25, "strongest_line_cm-1": 284, "its_intensity_km_per_mol": 688, "total_intensity_km_per_mol": 2651, "highest_polar_longitudinal_frequency_cm-1": 441, "lines": [{"frequency_cm-1": 22, "symmetry": "B1 (∥ c)", "relative_intensity": 0, "raman_active": true, "kinetic_energy": "Sn 82%"}, {"frequency_cm-1": 39, "symmetry": "A", "relative_intensity": null, "raman_active": true, "kinetic_energy": "Sn 89%"}, {"frequency_cm-1": 43, "symmetry": "B3 (∥ a)", "relative_intensity": 21, "raman_active": true, "kinetic_energy": "I 67%, Sn 33%"}, {"frequency_cm-1": 46, "symmetry": "B1 (∥ c)", "relative_intensity": 7, "raman_active": true, "kinetic_energy": "I 72%, Sn 25%"}, {"frequency_cm-1": 51, "symmetry": "A", "relative_intensity": null, "raman_active": true, "kinetic_energy": "I 92%"}, {"frequency_cm-1": 53, "symmetry": "B1 (∥ c)", "relative_intensity": 4, "raman_active": true, "kinetic_energy": "I 93%"}, {"frequency_cm-1": 55, "symmetry": "B3 (∥ a)", "relative_intensity": 0, "raman_active": true, "kinetic_energy": "Sn 70%, I 25%"}, {"frequency_cm-1": 59, "symmetry": "B2 (∥ b)", "relative_intensity": 13, "raman_active": true, "kinetic_energy": "I 67%, Sn 32%"}, {"frequency_cm-1": 72, "symmetry": "B3 (∥ a)", "relative_intensity": 3, "raman_active": true, "kinetic_energy": "I 72%, Sn 23%"}, {"frequency_cm-1": 74, "symmetry": "B1 (∥ c)", "relative_intensity": 0, "raman_active": true, "kinetic_energy": "Sn 95%"}, {"frequency_cm-1": 76, "symmetry": "B2 (∥ b)", "relative_intensity": 0, "raman_active": true, "kinetic_energy": "Sn 94%"}, {"frequency_cm-1": 91, "symmetry": "A", "relative_intensity": null, "raman_active": true, "kinetic_energy": "Sn 70%, F 30%"}, {"frequency_cm-1": 102, "symmetry": "B3 (∥ a)", "relative_intensity": 25, "raman_active": true, "kinetic_energy": "F 67%, Sn 28%"}, {"frequency_cm-1": 108, "symmetry": "B2 (∥ b)", "relative_intensity": 0, "raman_active": true, "kinetic_energy": "Sn 79%, F 21%"}, {"frequency_cm-1": 120, "symmetry": "A", "relative_intensity": null, "raman_active": true, "kinetic_energy": "F 57%, Sn 43%"}, {"frequency_cm-1": 136, "symmetry": "B3 (∥ a)", "relative_intensity": 3, "raman_active": true, "kinetic_energy": "F 60%, Sn 40%"}, {"frequency_cm-1": 140, "symmetry": "A", "relative_intensity": null, "raman_active": true, "kinetic_energy": "F 66%, Sn 33%"}, {"frequency_cm-1": 154, "symmetry": "B2 (∥ b)", "relative_intensity": 0, "raman_active": true, "kinetic_energy": "F 94%"}, {"frequency_cm-1": 160, "symmetry": "B1 (∥ c)", "relative_intensity": 0, "raman_active": true, "kinetic_energy": "F 95%"}, {"frequency_cm-1": 173, "symmetry": "B3 (∥ a)", "relative_intensity": 5, "raman_active": true, "kinetic_energy": "F 88%"}, {"frequency_cm-1": 181, "symmetry": "B1 (∥ c)", "relative_intensity": 10, "raman_active": true, "kinetic_energy": "F 81%, Sn 18%"}, {"frequency_cm-1": 217, "symmetry": "A", "relative_intensity": null, "raman_active": true, "kinetic_energy": "F 71%, Sn 29%", "motion": "stretches Sn–F"}, {"frequency_cm-1": 219, "symmetry": "B3 (∥ a)", "relative_intensity": 37, "raman_active": true, "kinetic_energy": "F 68%, Sn 31%", "motion": "stretches Sn–F"}, {"frequency_cm-1": 271, "symmetry": "B1 (∥ c)", "relative_intensity": 34, "raman_active": true, "kinetic_energy": "F 93%", "motion": "stretches Sn–F"}, {"frequency_cm-1": 284, "symmetry": "B2 (∥ b)", "relative_intensity": 100, "raman_active": true, "kinetic_energy": "F 90%", "motion": "stretches Sn–F"}, {"frequency_cm-1": 302, "symmetry": "A", "relative_intensity": null, "raman_active": true, "kinetic_energy": "F 81%, Sn 19%", "motion": "stretches Sn–F"}, {"frequency_cm-1": 304, "symmetry": "B3 (∥ a)", "relative_intensity": 25, "raman_active": true, "kinetic_energy": "F 99%", "motion": "stretches Sn–F"}, {"frequency_cm-1": 309, "symmetry": "A", "relative_intensity": null, "raman_active": true, "kinetic_energy": "F 89%", "motion": "stretches Sn–F"}, {"frequency_cm-1": 316, "symmetry": "B2 (∥ b)", "relative_intensity": 4, "raman_active": true, "kinetic_energy": "F 76%, Sn 24%"}, {"frequency_cm-1": 345, "symmetry": "B1 (∥ c)", "relative_intensity": 24, "raman_active": true, "kinetic_energy": "F 99%", "motion": "stretches Sn–F"}, {"frequency_cm-1": 359, "symmetry": "B2 (∥ b)", "relative_intensity": 40, "raman_active": true, "kinetic_energy": "F 98%", "motion": "stretches Sn–F"}, {"frequency_cm-1": 383, "symmetry": "B3 (∥ a)", "relative_intensity": 3, "raman_active": true, "kinetic_energy": "F 94%", "motion": "stretches Sn–F"}, {"frequency_cm-1": 389, "symmetry": "B1 (∥ c)", "relative_intensity": 24, "raman_active": true, "kinetic_energy": "F 94%", "motion": "stretches Sn–F"}]}, "ground_state": {"method": "r²SCAN", "program": "dft", "energy_above_hull_meV_per_atom": 0, "magnetic_order": "none"}, "notes_on_the_results": {"notes": ["The Born charges, as means over directions and each element's atoms, are 3.47 for Sn, −1.76 for I and −1.73 for F. A line's dipole needn't follow from the mean Born charges, since their principal values run from −2.44 to −1.18 for I and from −3.19 to −0.37 for F."]}, "run_times": {"this_property": ["r²SCAN DFPT Γ-point phonons, permittivity and Born charges with their ground state (12 atoms, 45 k-points, further k-points of its own for the field's response): 42 s on 16 vCPUs (AMD EPYC).", "r²SCAN DFPT Γ-point phonons with their ground state (12 atoms, 144 k-points): 59 s on 16 vCPUs (AMD EPYC).", "Together these used 27 vCPU-minutes."]}}